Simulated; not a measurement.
{"formula": "MgPd8Sn2", "space_group": "Immm", "property": "Mössbauer parameters", "of": {"nucleus": "119Sn"}, "method": {"name": "r²SCAN", "program": "dft", "known_error": "In our tests its isomer shifts missed 27 measured ones by 0.12 mm/s on average, and its splittings were typically a quarter off, and too large for tin(II)."}, "notes": ["The parameters are for atoms at rest. Velocities are for the γ ray of 23.87 keV. The splitting has the sign of eQVzz, for the excited level's tabulated quadrupole moment Q of −132 mb (Stone, IAEA, INDC(NDS)-0833, 2021).", "The isomer shift is against CaSnO₃ or SnO₂, from the density at the nucleus by a straight line that is fitted to the measured shifts of 27 sites. How well it ranks similar crystals hasn't been tested.", "Spin–orbit coupling is left out, which can move the gradients at and beside Sn. In our tests it moved some heavy elements' by next to nothing, and Bi's in Bi₂Se₃ by over half."], "structure": {"cell": {"a": 4.144, "b": 7.244, "c": 12.082}, "sites": [["Mg", "2a", 0, 0, 0], ["Pd", "4h", 0, 0.2122, 0.5], ["Pd", "4j", 0.5, 0, 0.1504], ["Pd", "8l", 0, 0.2667, 0.1609], ["Sn", "4i", 0, 0, 0.318]], "relaxed_in": "r²SCAN", "starting_structure": "a calculated one from the Alexandria database"}, "values": {"sites": {"Sn": {"isomer_shift_mm_per_s": 1.55, "quadrupole_splitting_mm_per_s": 0.27, "Vzz_1e21_V_per_m2": -2.93, "asymmetry": 0.79, "Vzz_axis": "along b"}}}, "ground_state": {"method": "r²SCAN", "program": "dft", "energy_above_hull_meV_per_atom": 38, "magnetic_order": "none"}, "notes_on_the_results": {"notes": ["By Löwdin's projections, Sn's valence shell holds 1.35 s and 2.66 p electrons, of which the p orbital along the axis of Vzz holds 0.91 electrons, and the two across it 0.87 each on average. These counts move charge from anions to cations, so they compare only between sites with like neighbours, and to about 0.03 electron. In our tests an imbalance of under 0.2 electron followed the gradient poorly. In a few test crystals an s electron was worth about +3.6 mm/s of shift, and a p electron −0.4."]}, "run_times": {"this_property": ["r²SCAN single point with electric field gradients (11 atoms, 1,080 k-points): 15 s on 16 vCPUs (AMD EPYC).", "r²SCAN single point with electric field gradients (11 atoms, 480 k-points): 23 s on 4 vCPUs (AMD EPYC).", "r²SCAN single point (11 atoms, 480 k-points): 44 s on 4 vCPUs (AMD EPYC).", "Together these used 8.5 vCPU-minutes."]}}